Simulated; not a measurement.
{"formula": "KTl2CeOF5", "space_group": "I4mm", "property": "refractive index and optical absorption", "method": {"name": "r²SCAN by independent particles, moved to HSE06's gap, without excitons, local fields, phonons or spin–orbit coupling", "program": "dft", "known_error": "In our tests on 54 crystals with direct gaps over 1.2 eV, it missed the refractive index measured below the gap by 3% on average, while Abbe numbers were about a quarter too high, and absorption near the edge was often only half the measured."}, "notes": ["If p, d or f levels of Tl form a band edge, spin–orbit coupling mixes them, which can brighten a weak or forbidden transition, though not one that parity forbids. r²SCAN misplaces the f levels of Ce, so the transitions from or to them are unreliable.", "The onsets share the error of HSE06's gap. In our three tests on gaps that end in an empty f level, HSE06 without spin–orbit coupling lay 0 to 1.1 eV above the measured optical gap.", "In our tests on five halides of Tl or Pb, HSE06's gap with the coupling was 0.4 to 1.0 eV narrower than the measured one.", "Coordinates of k are in the reciprocal axes of the conventional cell.", "The remaining notes are on the crystal's structure and ground state.", "The gap of a halide in r²SCAN is typically 25 to 35% too narrow, by our tests.", "With spin–orbit coupling a gap in r²SCAN is usually too narrow, so it needn't be nearer the real one than the gap without."], "caution": "Some of these results are doubtful; see the notes after them.", "structure": {"cell": {"a": 6.661, "c": 9.446}, "sites": [["K", "2a", 0, 0, 0], ["Tl", "4b", 0, 0.5, 0.2081], ["Ce", "2a", 0, 0, 0.4932], ["O", "2a", 0, 0, 0.2903], ["F", "2a", 0, 0, 0.7321], ["F", "8c", 0.2364, 0.2364, 0.5408]], "relaxed_in": "r²SCAN", "starting_structure": "a calculated one from the Alexandria database"}, "values": {"refractive_index_at_long_wavelengths": 1.66, "electronic_permittivity": 2.77, "refractive_index_at_589_nm": 1.69, "refractive_index_at_589_nm_by_polarisation": {"across c": 1.66, "along c": 1.75}, "birefringence_at_long_wavelengths": 0.089, "birefringence_at_589_nm": 0.097, "abbe_number": 38, "onset_of_direct_absorption_at_1_per_μm_eV": 4.9, "onset_above_band_gap_eV": 0.43, "onset_of_direct_absorption_at_10_per_μm_eV": 5.55, "direct_absorption_at_589_nm_per_μm": 0, "efficiency_of_an_ideal_solar_cell_0.5_μm_thick_by_direct_absorption_percent": 0.0}, "ground_state": {"method": "r²SCAN", "program": "dft", "energy_above_hull_meV_per_atom": 116, "magnetic_order": "none"}, "notes_on_the_results": {"notes": ["Every transition is moved up by 1.80 eV, which makes the least direct gap 4.47 eV, as in HSE06. That is also its band gap.", "The transition across r²SCAN's least direct gap, at the zone-boundary point k = (0, 0, 1), is forbidden or nearly so: its Kane energy 2|p|²/m is under 0.01 eV. The first transition at that point whose mean Kane energy is 1 eV or more lies 2.30 eV higher.", "Direct absorption that is under 1 per μm, but can still matter in a thick piece, begins at the least direct gap of 4.47 eV.", "The polarisations' onsets lie close together: their spread, from where one reaches 1 per μm to where all do, is 0.08 eV.", "Up to 11 eV, the mean ε₂, smoothed by 0.1 eV, has peaks of 0.39 at 5.2 eV, 1.8 at 5.7 eV, 4.7 at 8.2 eV and 4.4 at 10.9 eV.", "Spin–orbit coupling, which is left out, narrows the least direct gap by 0.20 eV, and may move the onsets by as much."]}, "run_times": {"this_property": ["HSE06 single point with band energies (10 atoms, 75 k-points, bands at 5 k-points): 77 s on 16 vCPUs (Intel Xeon).", "r²SCAN single point with independent-particle optics (10 atoms, 75 k-points, 97 bands, k·p interpolation between the k-points): 49 s on 4 vCPUs (Intel Xeon).", "r²SCAN single point with independent-particle optics (10 atoms, 75 k-points, 1 k-point for the optics, 31 empty bands): 24 s on 4 vCPUs (Intel Xeon).", "Together these used 25 vCPU-minutes."]}}